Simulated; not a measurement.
{"formula": "Hf2Zn", "space_group": "I4/mmm", "property": "surface energy and work function", "of": {"face": "(1 0 1)", "terminations": ["Hf, with Hf at 0.98 Å beneath it as cut", "Zn, with Hf at 1.06 Å beneath it as cut"]}, "method": {"name": "r²SCAN on a slab", "program": "dft", "known_error": "In our r²SCAN tests, work functions were 0.2 eV too low on average and up to 0.7 (37 faces of 16 crystals), and five elements' mean surface energies within 21% of measurement; compounds' are untested."}, "notes": ["The surface stress is rough: in our test on one face of a metal, it went from 0.8 to 1.9 N/m with the mesh and the thickness.", "The cut breaks 21.2 Hf–Hf (3.07 to 3.23 Å), 21.2 Hf–Zn (2.89 Å) and 5.3 Zn–Zn (3.23 Å) bonds per nm², for the two new faces together.", "The slab's two sides differ, so its energy and stress are their means, and any pair of numbers is in the order of the terminations.", "The slab is bare and stoichiometric. A learned potential (PET-OMat) chose its cut and starting positions, from which r²SCAN relaxed it, with its middle held. A reconstruction may have been missed, and no other thickness was tried.", "The values leave out spin–orbit coupling."], "structure": {"cell": {"a": 3.234, "c": 11.2}, "sites": [["Hf", "4e", 0, 0, 0.3416], ["Zn", "2a", 0, 0, 0]], "relaxed_in": "r²SCAN", "starting_structure": "a calculated one from the Materials Project", "slab": {"atoms": 15, "thickness_A": 15.5, "surface_cell": {"a": 3.23, "b": 6.05, "gamma": 105.5}}}, "values": {"mean_surface_energy_J_per_m2": 2.09, "work_function_eV": [3.7, 4.14], "mean_tensile_surface_stress_averaged_over_directions_N_per_m": 2.4, "outer_atoms_move_out_from_slab_middle_A": [{"Hf": -0.15}, {"Zn": -0.17}]}, "ground_state": {"method": "r²SCAN", "program": "dft", "energy_above_hull_meV_per_atom": 0, "magnetic_order": "none"}, "notes_on_the_results": {"notes": ["Another cut of this face gives 2.1 J/m²."]}, "run_times": {"this_property": ["The learned potential PET-OMat, first guess at the structure, which DFT may not use (3 atoms): 6 s on 4 vCPUs (AMD EPYC).", "The learned potential PET-OMat, screening and relaxations of candidate slabs, 3 runs (at most 112 atoms): from 22 s (1 face) to 75 s (13 faces) on 16 vCPUs (Intel Xeon), summing to 2.3 min.", "r²SCAN relaxation in a fixed cell, 4 runs (cell with vacuum): from 14 s (9 atoms, 144 k-points, 4 steps) to 99 s (30 atoms, 48 k-points, 5 steps) on 16 vCPUs (AMD EPYC), summing to 4.0 min.", "r²SCAN single point, 5 runs: from 39 s (3 atoms, 3,468 k-points) to 66 s (3 atoms, 3,672 k-points) on 4 vCPUs (AMD EPYC), summing to 4.7 min.", "r²SCAN single point, 3 runs (cell with vacuum): from 53 s (18 atoms, 136 k-points) to 76 s (15 atoms, 153 k-points) on 16 vCPUs (AMD EPYC), summing to 3.3 min.", "Together these used 2.9 vCPU-hours.", "These runs were for 4 cuts of its faces together."]}}